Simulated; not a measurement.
{"formula": "CoCr2GeO6", "space_group": "R3", "property": "electric field gradients and quadrupole couplings", "method": {"name": "r²SCAN+U (U = 2.3 eV on Co and 1 eV on Cr)", "program": "dft", "known_error": "In our tests on 74 crystals, none a known magnet or with a U, 83 quadrupole couplings lay typically 10% from the measured ones, but small ones can be far off, and in four salts with nearly degenerate d orbitals Fe's Mössbauer splittings were mostly 1.6 to 3 times too large."}, "notes": ["The gradients are for atoms at rest. Vzz is the tensor's principal value of largest size. A coupling is the size of eQVzz/h, for the isotope's tabulated quadrupole moment Q (Stone, IAEA, INDC(NDS)-0833, 2021). A site's number counts its element's sites in the structure's order.", "The gradients are those of the magnetic state, whose order, uneven filling of the orbitals or slight distortion can give a site a gradient or an asymmetry that the structure's symmetry forbids. Where it makes a site's atoms differ, the largest is given. An NQR line leaves out the hyperfine field of that order, which would split it.", "The remaining notes are on the crystal's structure and ground state.", "In our tests on oxides, the gap in r²SCAN with a U missed measured ones by 0.5 eV on average, and was about as often too wide as too narrow.", "r²SCAN+U can choose the wrong magnetic order, or give one to a crystal that really has none."], "caution": "Some of these results are doubtful; see the notes after them.", "values": {"sites": {"Co": {"Vzz_1e21_V_per_m2": 10.3, "asymmetry": 0.0, "Vzz_axis": "along c", "isotope": "59Co", "quadrupole_coupling_size_MHz": 105, "highest_NQR_line_MHz": 22.4}, "Cr1": {"Vzz_1e21_V_per_m2": 0.95, "asymmetry": 0.0, "isotope": "53Cr", "quadrupole_coupling_size_MHz": 3.46, "highest_NQR_line_MHz": 1.73}, "Cr2": {"Vzz_1e21_V_per_m2": -0.193, "asymmetry": 0.0, "isotope": "53Cr", "quadrupole_coupling_size_MHz": 0.702, "highest_NQR_line_MHz": 0.351}, "Ge": {"Vzz_1e21_V_per_m2": 2.06, "asymmetry": 0.0, "isotope": "73Ge", "quadrupole_coupling_size_MHz": 9.77, "highest_NQR_line_MHz": 1.63}, "O1": {"Vzz_1e21_V_per_m2": -6.94, "asymmetry": 0.88, "isotope": "17O", "quadrupole_coupling_size_MHz": 4.3, "highest_NQR_line_MHz": 1.16}, "O2": {"Vzz_1e21_V_per_m2": -4.82, "asymmetry": 0.21, "isotope": "17O", "quadrupole_coupling_size_MHz": 2.99, "highest_NQR_line_MHz": 0.888}}}, "structure": {"cell": {"a": 5.001, "c": 13.558}, "sites": [["Co", "3a", 0, 0, 0], ["Cr", "3a", 0, 0, 0.2075], ["Cr", "3a", 0, 0, 0.7106], ["Ge", "3a", 0, 0, 0.5111], ["O", "9b", 0.0087, 0.354, 0.7823], ["O", "9b", 0.0503, 0.682, 0.2751]], "relaxed_in": "r²SCAN+U (U = 2.3 eV on Co and 1 eV on Cr)", "starting_structure": "a calculated one from the Alexandria database"}, "ground_state": {"method": "r²SCAN+U", "program": "dft", "energy_above_hull_meV_per_atom": 51, "magnetic_order": "ferrimagnetic"}, "notes_on_the_results": {"notes": ["By Löwdin's projections, Co's d orbitals hold 7.25 electrons, and dxy + dx²−y² − (dxz + dyz)/2 − dz² is +0.28, with z along the axis of Vzz. These counts move charge from anions to cations, so they compare only between sites with like neighbours, and to about 0.03 electron. A positive imbalance makes Vzz more positive, but uneven p orbitals, which aren't counted, often outweigh it.", "Where the asymmetry is near 1, Vzz's sign and axis say little.", "The remaining notes are on the crystal's structure and ground state.", "The electrons with a U may settle in several states, and this is the lowest that a search found in this cell."]}, "run_times": {"this_property": ["r²SCAN+U single point with electric field gradients (10 atoms, 432 k-points, spin-polarised): 65 s on 4 vCPUs (AMD EPYC).", "r²SCAN+U single point (10 atoms, 432 k-points, spin-polarised): 82 s on 4 vCPUs (AMD EPYC).", "Together these used 9.8 vCPU-minutes."]}}